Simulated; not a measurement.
{"formula": "CaY2PuN4", "space_group": "P2/m", "property": "magnetic ground state among collinear orders", "method": {"name": "r²SCAN", "program": "dft", "known_error": "On compounds of Ce, Yb and the actinides in our tests, it told rightly whether a magnet has a net moment or is an antiferromagnet in 29 of 41, and gave moments to 30 of 43 that have no magnetic order."}, "notes": ["The moments are spins alone, and a site's is that within a sphere whose radius is about 0.4 of its atom's shortest bond.", "A label such as N1 counts that element's sites, in the structure's order.", "The values with spin–orbit coupling rest on a further run, with no atom moved and the spins started along c. All the others leave it out. A small change in an actinide's spin doesn't show that the coupling matters little.", "A partly filled 5f shell has several states in r²SCAN, and a calculation can end in one that is up to 0.1 eV per atom above the lowest, with another gap and another ranking of the magnetic orders. In our tests, r²SCAN's volumes for metals with moments on plutonium ran from 6% too small to 10% too large.", "The moments on plutonium are the spins alone, without the orbital moment, which opposes the spin and is usually as large or larger. The real moments on plutonium, and their order, may be quite different, and in many such metals they vanish.", "r²SCAN can give a metal moments that are too large, or that the real one lacks, and can choose the wrong order."], "caution": "Some of these results are doubtful; see the notes after them.", "structure": {"cell": {"a": 5.98, "b": 3.492, "c": 5.974, "beta": 108.32}, "sites": [["Ca", "1a", 0, 0, 0], ["Y", "1e", 0.5, 0.5, 0], ["Y", "1g", 0.5, 0, 0.5], ["Pu", "1f", 0, 0.5, 0.5], ["N", "2m", 0.2561, 0, 0.7472], ["N", "2n", 0.2477, 0.5, 0.274]], "relaxed_in": "r²SCAN", "starting_structure": "a calculated one from the Alexandria database"}, "values": {"magnetic_order": "ferromagnetic", "kind_of_order_is_decided_in_this_method": false, "net_moment_μB_per_formula_unit": 4.0, "magnetisation_T": 0.39, "site_moments_μB": {"Pu": 3.68, "N1": -0.08, "N2": -0.1}, "with_spin_orbit": {"sizes_of_spin_moments_μB": {"Pu": 3.48}, "net_spin_moment_μB_per_formula_unit": 3.86}, "without_it_on_the_same_k_points": {"sizes_of_spin_moments_μB": {"Pu": 3.68}, "net_spin_moment_μB_per_formula_unit": 4.0}, "list_of_orders": [{"order": "parallel spins", "energy_meV_per_magnetic_atom": 0}, {"order": "spins opposed in none of the Pu–Pu pairs at 3.49 Å, half at 5.98 Å and none at 6.99 Å", "energy_meV_per_magnetic_atom": 2.9}, {"order": "spins opposed in none of the Pu–Pu pairs at 3.49 Å, half at 5.98 Å and half at 6.99 Å", "energy_meV_per_magnetic_atom": 3.1}, {"order": "spins opposed in none of the Pu–Pu pairs at 3.49 Å, all at 5.98 Å and none at 6.99 Å", "energy_meV_per_magnetic_atom": 6.6}, {"order": "spins opposed in all of the Pu–Pu pairs at 3.49 Å, all at 5.98 Å and none at 6.99 Å", "energy_meV_per_magnetic_atom": 16.7}]}, "ground_state": {"method": "r²SCAN", "program": "dft", "energy_above_hull_meV_per_atom": 36}, "notes_on_the_results": {"notes": ["By their coarse meshes of k-points, the list's energies can be several meV off.", "The magnetic order is undecided, since the lowest states are too close to rank with confidence. One of them has opposed spins and no net moment, and the values are for another.", "This is the lowest state found from ten collinear starts. The list's distances and energies, per Pu, are from rougher runs with fewer k-points, on the structure relaxed from parallel spins. With the full k-points, and relaxed only where that promised a gain, the best other state of short period (spins opposed in none of the pairs at 3.49 Å, half at 5.98 Å and half at 6.99 Å) lies 3.2 meV per Pu higher. An order that turns over less often, as with two layers up and two down, or unevenly, as with one spin in four, lies closer to parallel spins, at +2.7 meV per Pu with the full k-points, but isn't counted as the best other state. The list leaves out further states, from +15.4 up.", "It is a half-metal, with its gap in the minority spin. DFT can miss strong correlation in the 5f bands of plutonium, so the real states at the Fermi level may be quite different.", "The ground state's bands, in r²SCAN, touch or overlap only slightly, and that functional can close a real gap."]}}